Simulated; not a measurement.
{"property": "how strain changes a hop's barrier", "host": "rock-salt TaC", "formula": "TaC", "defect": "an interstitial N", "symbol": "N_i", "method": "Plane-wave PAW DFT, in a supercell of 128 sites with 4×4×4 k-points, Methfessel–Paxton smearing of 0.2 eV and the defect's own symmetry, at 0 K and without vibrations, dispersion or spin–orbit coupling. The starts are the lowest form and the highest saddle of the lowest path for long-range travel that a search with elastic bands had found in r²SCAN, without strain and with an older build. PBEsol relaxed the atoms to 0.005 eV/Å without strain, and to 0.01 at each strain of the series. The saddle, to twice those forces, came from a minimum-mode search on 2×2×2 k-points that tested its curvature and order once but not its ends, and was mostly followed by relaxations across that mode and our own Newton steps along it. r²SCAN and RPBE each moved the atoms again, without strain. Each method has its own lattice and elastic constants, and its cutoff's middle is 510 eV in PBEsol, 570 eV in r²SCAN and 510 eV in RPBE. Each relaxed cell was searched for lower electronic states of that symmetry. A strained one starts from the unstrained structure and magnetic order, so another form may come lower under strain. Dipoles come from the stress less the perfect supercell's, averaged over the defect's own symmetry.", "known_error": "This kind missed its check against measurements. The main methods missed five measured migration volumes, all small and four of them in metals, by 93% of their mean size on average, and one in its sign. PBEsol came within 15% on average of ten activation volumes of diffusion in Cu, Ag, Au and Al, but those are mostly the vacancy's formation. Five interstitials' anisotropies at rest in bcc metals came within 4% on average, though four were measured only as one range. No compound or saddle's anisotropy was checked. The k-mesh suits the barrier and the migration volume, in which its error mostly cancels, but is coarse for each state's own relaxation volume and dipole. ", "definitions": "Strain and stress are positive in tension. The conventional cell's a lies along x and its b in the plane of x and y, and tensors are listed as xx, yy, zz, yz, xz and xy. The elastic dipole is minus the formation energy's slope in the strain, with the atoms' chemical potentials fixed. The relaxation volume is that energy's slope in the pressure, where 1 Å³ is 6.24 meV/GPa. It's the crystal's change of volume at a fixed number of sites. An atom's listed neighbours are only its nearest, and may leave out bonds that are over about a tenth longer. The barrier is the saddle's energy over the lowest form's, which needn't lie beside it, and leaves out the defect's formation. The migration dipole is the saddle's less the mean over the lowest form's orientations, and a positive migration volume means that pressure raises the barrier. Under biaxial strain the crystal is a film on the named plane with a free face, and under uniaxial stress a bar along the named direction with free sides, both by linear elasticity.", "notes": ["The series changes the barrier by more than the margin at which the search met another form. No such rival was strained, so at the larger strains this needn't be the barrier to travel.", "At a biaxial strain of +2% in PBEsol, the lowest form may have changed its form, as an atom moved 0.63 Å and its energy is 61 meV lower than the stresses account for."], "host_crystal": {"space_group": "Fm-3m", "a_b_c_Å": {"PBEsol": [4.439, 4.439, 4.439], "r²SCAN": [4.462, 4.462, 4.462], "RPBE": [4.495, 4.495, 4.495]}, "volume_per_atom_Å3": {"PBEsol": 10.93, "r²SCAN": 11.1, "RPBE": 11.35}, "bulk_modulus_GPa": {"PBEsol": 342, "r²SCAN": 336, "RPBE": 310}, "elastic_constants_in_PBEsol_GPa": {"C11": 774, "C12": 125, "C44": 185}}, "lowest_form": {"structure_in_PBEsol": {"point_group_within_0.04_Å": "3m", "in_words": "One N lies between the sites, with 1 C at 1.34 Å and 3 Ta at 2.00 Å.", "nearest_atoms_Å": ["N 0.00 0.00 0.00", "C 0.77 -0.77 -0.77", "Ta 0.67 1.76 -0.67", "Ta -1.76 -0.67 -0.67", "Ta 0.67 -0.67 1.76"]}, "Bader_charges_and_volumes_in_PBEsol": "N -1.43 e and 7.7 Å³; the perfect host's C -1.86 e and 10.9 Å³; the perfect host's Ta +1.86 e and 10.9 Å³", "elastic_dipole_eV": {"PBEsol": [21.9, 21.9, 21.9, 1.5, -1.5, -1.5], "r²SCAN": [22.5, 22.5, 22.5, 2.3, -2.3, -2.3], "RPBE": [21.6, 21.6, 21.6, 2.0, -2.0, -2.0]}, "relaxation_volume_Å3": {"PBEsol": 10.3, "r²SCAN": 10.7, "RPBE": 11.2}}, "saddle": {"structure_in_PBEsol": {"point_group_within_0.04_Å": "3m", "in_words": "One N lies between the sites, with 1 C at 1.83 Å and 4 Ta at 1.98 to 2.11 Å.", "nearest_atoms_Å": ["N 0.00 0.00 0.00", "C -1.06 -1.06 -1.06", "Ta -1.03 1.34 -1.03", "Ta -1.03 -1.03 1.34", "Ta 1.34 -1.03 -1.03", "Ta 1.22 1.22 1.22"]}, "Bader_charges_and_volumes_in_PBEsol": "N -1.28 e and 7.2 Å³", "elastic_dipole_eV": {"PBEsol": [19.5, 19.5, 19.5, -2.1, -2.1, -2.1], "r²SCAN": [20.4, 20.4, 20.4, -1.9, -1.9, -1.9], "RPBE": [19.4, 19.4, 19.4, -1.8, -1.8, -1.8]}, "relaxation_volume_Å3": {"PBEsol": 9.1, "r²SCAN": 9.7, "RPBE": 10.0}}, "hop": {"largest_moves_between_its_ends": "N by (-0.5, -0.5, -0.5) Å", "barrier_eV": {"PBEsol": 0.97, "r²SCAN": 1.05, "RPBE": 1.03}, "migration_dipole_eV": {"PBEsol": [-2.4, -2.4, -2.4, -2.1, -2.1, -2.1], "r²SCAN": [-2.1, -2.1, -2.1, -1.9, -1.9, -1.9], "RPBE": [-2.2, -2.2, -2.2, -1.8, -1.8, -1.8]}, "migration_volume_Å3": {"PBEsol": -1.1, "r²SCAN": -1.0, "RPBE": -1.1}, "slopes_of_the_barrier": {"meV_per_%_of_biaxial_strain": {"(0 0 1)": {"PBEsol": 41, "r²SCAN": 34, "RPBE": 36}}, "meV_per_%_of_strain_under_uniaxial_stress": {"[1 0 0]": {"PBEsol": 18, "r²SCAN": 15, "RPBE": 15}}}, "classical_rates_with_an_assumed_prefactor_of_1e13_per_s": {"at_400_°C": {"log10_of_hops_per_s": {"PBEsol": 5.8, "r²SCAN": 5.1, "RPBE": 5.3}, "factor_at_1_GPa_of_pressure": {"PBEsol": 1.1, "r²SCAN": 1.1, "RPBE": 1.1}, "range_of_the_methods_in_decades": 0.6}}}, "agreement_of_the_methods": "Each of the defect's volumes and slopes has 3 methods. Of the 5 that aren't close to zero, they agree on every sign, and their range is a median 13% of the largest size.", "series_in_PBEsol": {"hydrostatic_pressure": {"volume_change_%": [-1.5, 0.0, 1.5], "pressure_GPa": [5.29, 0.0, -4.95], "lowest_form": {"mean_distance_from_N_to_its_1_nearest_C_Å": [1.335, 1.337, 1.34]}, "saddle": {"mean_distance_from_N_to_its_1_nearest_C_Å": [1.826, 1.832, 1.836]}, "barrier_eV": [0.93, 0.967, 1.003]}, "biaxial_strain_on_(0 0 1)": {"strain_%": [-2.0, -1.0, 0.0, 1.0, 2.0], "stress_GPa": [-19.4, -9.12, 0.0, 8.07, 15.19], "volume_change_per_unit_strain": 1.68, "lowest_form": {"mean_distance_from_N_to_its_1_nearest_C_Å": [1.323, 1.33, 1.337, 1.34, 1.365]}, "saddle": {"mean_distance_from_N_to_its_1_nearest_C_Å": [1.825, 1.827, 1.832, 1.838, 1.847]}, "barrier_eV": [1.103, 0.994, 0.967, 1.057, 1.278]}, "uniaxial_stress_along_[1 0 0]": {"strain_%": [-1.0, 0.0, 1.0], "stress_GPa": [-7.79, 0.0, 7.01], "volume_change_per_unit_strain": 0.72, "lowest_form": {"mean_distance_from_N_to_its_1_nearest_C_Å": [1.335, 1.337, 1.335]}, "saddle": {"mean_distance_from_N_to_its_1_nearest_C_Å": [1.83, 1.832, 1.837]}, "barrier_eV": [0.984, 0.967, 1.041]}}, "run_times": ["PBEsol relaxation and search for lower states of the perfect supercell, in the DFT code (128 atoms): 199 s on 32 vCPUs (Intel Xeon).", "PBEsol relaxation and search for lower states, in the DFT code, in which at least one calculation stopped for want of memory (129 atoms): 2,310 s on 32 vCPUs (Intel Xeon).", "PBEsol relaxation and search for lower states, in the DFT code, 2 runs (129 atoms): 1,154 to 1,599 s each on 32 vCPUs (AMD EPYC, Intel Xeon).", "PBEsol relaxations and searches for lower states under strain of the perfect supercell, in the DFT code, 3 runs (128 atoms): 380 to 1,568 s each on 32 vCPUs (AMD EPYC, Intel Xeon).", "PBEsol relaxations and searches for lower states under strain, in the DFT code, in which at least one calculation stopped for want of memory, 3 runs (129 atoms): 697 to 1,002 s each on 32 vCPUs (AMD EPYC 9755, Intel Xeon).", "PBEsol relaxations and searches for lower states under strain, in the DFT code, 3 runs (129 atoms): 2,314 to 8,310 s each on 32 vCPUs (AMD EPYC, Intel Xeon).", "PBEsol saddle search, in the DFT code (129 atoms): 1,346 s on 32 vCPUs (Intel Xeon).", "PBEsol saddle search and search for lower states, in the DFT code (129 atoms): 1,393 s on 32 vCPUs (AMD EPYC 9755).", "PBEsol saddle searches and searches for lower states under strain, in the DFT code, 3 runs (129 atoms): 1,878 to 8,118 s each on 32 vCPUs (Intel Xeon).", "PBEsol saddle searches and searches for lower states under strain, in the DFT code, in which at least one calculation stopped for want of memory (129 atoms): 1,447 s on 32 vCPUs (Intel Xeon).", "r²SCAN relaxation and search for lower states of the perfect supercell, in the DFT code (128 atoms): 325 s on 32 vCPUs (Intel Xeon).", "r²SCAN relaxation and search for lower states, in the DFT code (129 atoms): 3,619 s on 32 vCPUs (Intel Xeon).", "r²SCAN saddle search and search for lower states, in the DFT code (129 atoms): 2,354 s on 32 vCPUs (Intel Xeon).", "RPBE relaxation and search for lower states of the perfect supercell, in the DFT code (128 atoms): 131 s on 32 vCPUs (AMD EPYC).", "RPBE relaxation and search for lower states, in the DFT code (129 atoms): 1,130 s on 32 vCPUs (AMD EPYC 9755).", "RPBE saddle search and search for lower states, in the DFT code (129 atoms): 1,027 s on 32 vCPUs (AMD EPYC 9755)."]}